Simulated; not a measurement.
{"formula": "Rb2BaNp2O7", "space_group": "I4/mmm", "property": "magnetic ground state among collinear orders", "method": {"name": "r²SCAN+U (U = 1 eV on Np)", "program": "dft", "known_error": "Our tests don't give its error for the magnetic order of a compound of Np or Pu, and it can choose the wrong order, or give one to a crystal that really has none."}, "notes": ["The moments are spins alone, and a site's is that within a sphere whose radius is about 0.4 of its atom's shortest bond.", "A label such as O2 counts that element's sites, in the structure's order.", "The values with spin–orbit coupling rest on a further run, with no atom moved and the spins started along c. All the others leave it out. A small change in an actinide's spin doesn't show that the coupling matters little.", "The moments on neptunium are the spins alone, without the orbital moment, which opposes the spin and is usually as large or larger. The real moments on neptunium, and their order, may be quite different, or they may vanish.", "With spin–orbit coupling a gap in r²SCAN+U is usually too narrow, so it needn't be nearer the real one than the gap without."], "caution": "Some of these results are doubtful; see the notes after them.", "structure": {"cell": {"a": 4.392, "c": 22.499}, "sites": [["Rb", "4e", 0, 0, 0.1904], ["Ba", "2a", 0, 0, 0], ["Np", "4e", 0, 0, 0.4042], ["O", "2b", 0, 0, 0.5], ["O", "4e", 0, 0, 0.3173], ["O", "8g", 0, 0.5, 0.0869]], "relaxed_in": "r²SCAN+U (U = 1 eV on Np)", "starting_structure": "a calculated one from the Alexandria database"}, "values": {"magnetic_order": "antiferromagnetic", "kind_of_order_is_decided_in_this_method": true, "net_moment_μB_per_formula_unit": 0.0, "site_moments_μB": {"Np": [1.73, -1.73], "O2": [0.11, -0.11], "O3": [0.03, -0.03]}, "with_spin_orbit": {"sizes_of_spin_moments_μB": {"Np": 1.63}}, "without_it_on_the_same_k_points": {"sizes_of_spin_moments_μB": {"Np": 1.73}}, "list_of_orders": [{"order": "the ground state's order (spins opposed in all of the Np–Np pairs at 4.32 Å, none at 4.39 Å and none at 7.59 Å)", "energy_meV_per_magnetic_atom": -12.4}, {"order": "spins opposed in all of the Np–Np pairs at 4.32 Å, none at 4.39 Å and all at 7.59 Å", "energy_meV_per_magnetic_atom": -12.3}, {"order": "spins opposed in all of the Np–Np pairs at 4.32 Å, half at 4.39 Å and half at 7.59 Å", "energy_meV_per_magnetic_atom": -10.2}, {"order": "spins opposed in all of the Np–Np pairs at 4.32 Å, half at 4.39 Å and none at 7.59 Å", "energy_meV_per_magnetic_atom": -10.0}, {"order": "spins opposed in all of the Np–Np pairs at 4.32 Å, all at 4.39 Å and half at 7.59 Å", "energy_meV_per_magnetic_atom": -8.1}, {"order": "parallel spins", "energy_meV_per_magnetic_atom": 0}]}, "ground_state": {"method": "r²SCAN+U", "program": "dft", "energy_above_hull_meV_per_atom": 12}, "notes_on_the_results": {"notes": ["By their coarse meshes of k-points, the list's energies can be several meV off.", "Spins are opposed in all of the Np–Np pairs at 4.31 Å and in none at 4.39 Å. The spins form (001) layers 4.3 to 6.9 Å apart, two up and two down. The pairs that O bridges at over 140° are Np–O–Np at 4.31 Å (180°), all opposed; and Np–O–Np at 4.39 Å (170°), all parallel.", "This is the lowest state found from 13 collinear starts. The list's distances and energies, per Np, are from rougher runs with fewer k-points, on the structure relaxed from parallel spins. With the two compared states relaxed and with the full k-points, this state lies 12.3 meV per Np below parallel spins. The list leaves out further states, from −10.0 up.", "An order of the f orbitals strains the crystal by up to 0.2% and shifts atoms by up to 0.05 Å, which is averaged out in the structure that is given.", "The electrons with a U may settle in several states, and this is the lowest that a search found in this cell. The orbitals with a U have less symmetry than the starting structure, and the atoms were free to follow. A run that starts from free atoms' orbitals, with high parallel spins, ends instead in another insulating state. That lies 21 meV per atom above the lowest state that a search of the orbitals finds, with both on a starting guess that a learned potential had relaxed and DFT hadn't."]}}